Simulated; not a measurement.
{"formula": "Cs4NpF10", "space_group": "I4/m", "property": "effective masses", "method": {"name": "r²SCAN without spin–orbit coupling or phonons, as the bare bands' conductivity masses, averaged over each edge's carriers at 300 K", "program": "The DFT code and BoltzTraP2 26.3.1"}, "notes": ["A carrier's mass is the harmonic mean over directions.", "The distance to the next band is the least at one k-point, among the states within 0.1 eV of the edge.", "The masses are averaged over magnetic domains.", "The moments are held in their order, which a real crystal may have lost at 300 K. Another order, even of nearly the same energy, can halve or double a heavy mass.", "Values are capped at 50 mₑ. A heavier mass is only rough, and the interpolation's noise can make it far too light.", "In reality an actinide's 5f bands are much changed by spin–orbit coupling and by correlation, which are left out, so the figures for any edge that is made of them are only a rough guide.", "The remaining notes are on the crystal's structure and ground state.", "A partly filled 5f shell has several states in r²SCAN, and a calculation can end in one that is up to 0.1 eV per atom above the lowest, with another gap and another ranking of the magnetic orders.", "The ground state's moments on neptunium are the spins alone, without the orbital moments that spin–orbit coupling brings. The real moments on neptunium, and their order, may be quite different, or they may vanish.", "r²SCAN puts the filled 5f levels of neptunium too high and the empty ones too low, so the real gap may be much wider than r²SCAN's, as it was by 1.5 to 2 eV in our tests of three dioxides.", "r²SCAN can choose the wrong magnetic order, or give one to a crystal that really has none."], "caution": "Some of these results are doubtful; see the notes after them.", "structure": {"cell": {"a": 10.201, "c": 6.777}, "sites": [["Cs", "8h", 0.1952, 0.4067, 0], ["Np", "2a", 0, 0, 0], ["F", "4d", 0, 0.5, 0.25], ["F", "16i", 0.0819, 0.1484, 0.1813]], "relaxed_in": "r²SCAN", "starting_structure": "a calculated one from the Alexandria database"}, "values": {"electron_mass_mₑ": "over 50", "electron_masses_by_direction_mₑ": {"in the ab plane": "over 50", "along c": "over 50"}, "electron_density_of_states_mass_mₑ": 28, "effective_density_of_conduction_states_at_300_K_per_cm3": 3.8e+21, "distance_to_the_next_conduction_band_of_its_spin_eV": 0.01, "hole_mass_mₑ": 50, "hole_masses_by_direction_mₑ": {"in the ab plane": "over 50", "along c": 17}, "hole_density_of_states_mass_mₑ": 23, "effective_density_of_valence_states_at_300_K_per_cm3": 2.7e+21, "distance_to_the_next_valence_band_of_its_spin_eV": 0.01}, "ground_state": {"method": "r²SCAN", "program": "dft", "energy_above_hull_meV_per_atom": 0, "magnetic_order": "antiferromagnetic"}, "notes_on_the_results": {"notes": ["Electrons: 1400 mₑ in the ab plane and 3200 along c, with a harmonic mean of 1800. Their density-of-states mass, with all bands and valleys, is 28.4 mₑ. At the edge's own wavevector, the next band of its spin lies 0.02 eV higher. Among the states within 0.1 eV of the edge, that vertical distance falls to about 0.01 eV.", "Holes: 730 mₑ in the ab plane and 17.3 along c, with a harmonic mean of 49.6. Their density-of-states mass, with all bands and valleys, is 22.8 mₑ. At the edge's own wavevector, the next band of its spin lies 0.07 eV lower. Among the states within 0.1 eV of the edge, that vertical distance falls to about 0.01 eV.", "The gap of these bands, 0.40 eV, is well under HSE06's, 1.70, so their edges may be other states than the real ones, or have other shapes.", "The magnetic cell is twice as large as the crystal's primitive cell. That folds the bands, so the next band can be the same one, brought from another wavevector."], "on_the_method": {"known_error": "We have no test on magnets or on bands as narrow as its electrons' and holes', whose masses depend strongly on the functional, and whose real carriers often hop as small polarons."}}, "run_times": {"this_property": ["r²SCAN single point with band energies, 5 runs (30 atoms, 72 k-points, spin-polarised): from 64 s (bands at 43 k-points) to 3.6 min (bands at 320 k-points) on 16 vCPUs, summing to 14 min.", "BoltzTraP2, band interpolation and Boltzmann transport (30 atoms, 30 bands, 186 irreducible k-points): 9 s on 4 vCPUs (Intel Xeon).", "Together these used 3.9 vCPU-hours."]}}